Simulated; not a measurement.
{"formula": "Y2BeAlBO7", "space_group": "P2_1", "property": "Bader charges", "method": {"name": "r²SCAN, with Bader's analysis of the density", "program": "our DFT code", "known_error": "In our tests on over 100 crystals, our DFT code's and VASP's mean charges of an element differed by 0.01 e in the median, and by about 0.3 e at most, in perchlorates, where our DFT code's match a calculation with all the electrons."}, "notes": ["Sites are numbered by element in the order of the structure's list, and are given only where an element's atoms differ by 0.05 e or more.", "A Bader charge is not an oxidation state: in a salt it's usually smaller, and in an alloy it also counts how the atoms share the space.", "Our own script averages the atoms' charges, and gives any maximum of the density on a bond between two like atoms of a non-metal or metalloid to those atoms.", "The remaining notes are on the crystal's structure and ground state.", "The gap in r²SCAN is typically 20 to 30% too narrow, by our tests."], "values": {"mean_charges_e": {"Y": 2.28, "Be": 1.75, "Al": 2.57, "B": 2.43, "O": -1.62}, "charges_of_unlike_sites_e": {"O1": -1.56, "O2": -1.58, "O3": -1.64, "O4": -1.65, "O5": -1.63, "O6": -1.64, "O7": -1.62}, "mean_basin_volumes_Å3": {"Y": 12.3, "Be": 1.3, "Al": 3.4, "B": 1.2, "O": 13.6}}, "structure": {"cell": {"a": 4.706, "b": 7.311, "c": 7.325, "beta": 90.02}, "sites": [["Y", "2a", 0.0008, 0, 0.0954], ["Y", "2a", 0.0129, 0.3263, 0.4234], ["Be", "2a", 0.4475, 0.5298, 0.6134], ["Al", "2a", 0.4984, 0.6624, 0.2443], ["B", "2a", 0.4321, 0.8019, 0.8856], ["O", "2a", 0.2178, 0.0251, 0.3861], ["O", "2a", 0.2621, 0.3071, 0.1043], ["O", "2a", 0.2821, 0.3387, 0.6818], ["O", "2a", 0.2837, 0.5847, 0.4205], ["O", "2a", 0.2859, 0.7421, 0.0628], ["O", "2a", 0.292, 0.9825, 0.8409], ["O", "2a", 0.3191, 0.6775, 0.7507]], "relaxed_in": "r²SCAN", "starting_structure": "a calculated one from the Materials Project"}, "ground_state": {"method": "r²SCAN", "program": "our DFT code", "energy_above_hull_meV_per_atom": 0, "magnetic_order": "none"}, "run_times": {"this_property": ["Our DFT code, r²SCAN single point with Bader charges (24 atoms, 144 k-points): 16 s on 16 vCPUs (AMD EPYC)."]}}